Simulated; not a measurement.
{"formula": "BaLaMgNbO6", "space_group": "F-43m", "property": "infrared spectrum", "method": {"name": "r²SCAN, from the harmonic vibrations at Γ and the Born charges", "program": "dft", "known_error": "In our tests of r²SCAN on 200 measured infrared and Raman lines of 41 crystals, half of the frequencies were within 1.6% and nine in ten within 7%, soft ones worst, but no intensity was compared with a measurement."}, "notes": ["By symmetry, the optical modes are A1 + E, seen in Raman spectra alone; 6T2, seen in both Raman and infrared spectra; and 2T1, seen in neither.", "Only a few kinds of bond are examined in naming a mode's motion, so it may also stretch others.", "The lines are at their harmonic, transverse frequencies, and a negative one is imaginary. Stability away from Γ wasn't calculated. Intensities are areas, averaged over directions and for a mole of the formula as it's written. A relative one has the largest as 100, and is null where symmetry forbids the line. Only the main shares of the kinetic energy are given.", "The remaining notes are on the crystal's structure and ground state.", "In a wide-gap oxide of Ti, V, Nb, Ta, Mo or W, the gap in r²SCAN is typically 0 to 15% below the measured edge of absorption, by our tests."], "caution": "Some of these results are doubtful; see the notes after them.", "structure": {"cell": {"a": 8.046}, "sites": [["Ba", "4a", 0, 0, 0], ["La", "4b", 0.5, 0.5, 0.5], ["Mg", "4c", 0.25, 0.25, 0.25], ["Nb", "4d", 0.75, 0.75, 0.75], ["O", "24g", 0.5042, 0.25, 0.25]], "relaxed_in": "r²SCAN", "starting_structure": "a calculated one from the Alexandria database"}, "values": {"infrared_active_lines": 6, "strongest_line_cm-1": null, "as_calculated_for_the_unstable_structure": {"strongest_line_cm-1": 288, "its_intensity_km_per_mol": 4035, "total_intensity_km_per_mol": 10536, "highest_polar_longitudinal_frequency_cm-1": 723, "lines": [{"frequency_cm-1": -200, "symmetry": "T1", "relative_intensity": null, "raman_active": false, "kinetic_energy": "O 100%"}, {"frequency_cm-1": -91, "symmetry": "T2", "relative_intensity": 61, "raman_active": true, "kinetic_energy": "La 60%, O 34%"}, {"frequency_cm-1": 146, "symmetry": "T2", "relative_intensity": 15, "raman_active": true, "kinetic_energy": "Ba 71%"}, {"frequency_cm-1": 241, "symmetry": "T1", "relative_intensity": null, "raman_active": false, "kinetic_energy": "O 100%"}, {"frequency_cm-1": 288, "symmetry": "T2", "relative_intensity": 100, "raman_active": true, "kinetic_energy": "Nb 50%, O 40%"}, {"frequency_cm-1": 389, "symmetry": "T2", "relative_intensity": 8, "raman_active": true, "kinetic_energy": "Mg 86%", "motion": "stretches Mg–O"}, {"frequency_cm-1": 411, "symmetry": "T2", "relative_intensity": 4, "raman_active": true, "kinetic_energy": "O 99%"}, {"frequency_cm-1": 574, "symmetry": "E", "relative_intensity": null, "raman_active": true, "kinetic_energy": "O 100%", "motion": "stretches Nb–O and Mg–O"}, {"frequency_cm-1": 611, "symmetry": "T2", "relative_intensity": 73, "raman_active": true, "kinetic_energy": "O 94%", "motion": "stretches Nb–O and Mg–O"}, {"frequency_cm-1": 806, "symmetry": "A1", "relative_intensity": null, "raman_active": true, "kinetic_energy": "O 100%", "motion": "stretches Nb–O and Mg–O"}]}}, "ground_state": {"method": "r²SCAN", "program": "dft", "energy_above_hull_meV_per_atom": 61, "magnetic_order": "none"}, "notes_on_the_results": {"notes": ["No line or strength counts as a value, since the structure is unstable.", "The Born charges, as means over directions and each element's atoms, are 2.75 for Ba, 4.51 for La, 2.57 for Mg, 5.98 for Nb and −2.63 for O. A line's dipole needn't follow from the mean Born charges, since their principal values run from −3.48 to −2.04 for O.", "An imaginary frequency means that in r²SCAN the crystal would distort along that vibration. Moving the atoms along the vibration at 200i cm⁻¹ would lower the space group to I-4, R3 or Cm, or further, depending on how its components are combined."]}, "run_times": {"this_property": ["r²SCAN DFPT Γ-point phonons, permittivity and Born charges with their ground state (10 atoms, 4×4×4 k-mesh, further k-points of its own for the field's response): 17 s on 4 vCPUs (AMD EPYC)."]}}